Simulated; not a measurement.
{"formula": "CsTl2TaO4", "space_group": "Imm2", "property": "band gap", "method": {"name": "HSE06, without phonons or spin–orbit coupling, but for the values that name the coupling", "program": "dft", "known_error": "In our tests on 25 oxides of early transition metals to which it gave 2 to 4 eV, HSE06 missed the measured gap, mostly an edge of absorption, by 0.4 eV on average, and was usually too wide."}, "notes": ["The change that spin–orbit coupling makes to the gap is from HSE06 made self-consistent with it.", "Coordinates of k are in the reciprocal axes of the conventional cell."], "values": {"band_gap_eV": 3.98, "gap_type": "direct", "valence_top_at": "zone-boundary point k = (0, 1, 0)", "conduction_bottom_at": "zone-boundary point k = (0, 1, 0)", "least_direct_gap_eV": 3.98, "band_gap_with_spin_orbit_eV": 3.9, "least_direct_gap_with_spin_orbit_eV": 3.9}, "structure": {"cell": {"a": 6.281, "b": 8.751, "c": 6.941}, "sites": [["Cs", "2a", 0, 0, 0], ["Tl", "4d", 0, 0.2147, 0.5178], ["Ta", "2b", 0, 0.5, 0.9869], ["O", "4c", 0.2492, 0, 0.6317], ["O", "4d", 0, 0.3263, 0.8361]], "relaxed_in": "r²SCAN", "starting_structure": "a calculated one from the Open Quantum Materials Database"}, "ground_state": {"method": "r²SCAN", "program": "dft", "energy_above_hull_meV_per_atom": 48, "band_gap_eV": 3.42, "band_gap_with_spin_orbit_eV": 3.33, "magnetic_order": "none"}, "run_times": {"this_property": ["HSE06 single point with band energies, 2 runs (8 atoms, 3×3×3 k-mesh): 16 s (bands at 1 k-point) and 27 s (bands at 6 k-points) on 16 vCPUs.", "HSE06+SOC single point with band energies (8 atoms, 3×3×3 k-mesh, bands at 1 k-point): 65 s on 16 vCPUs (Intel Xeon).", "Together these used 29 vCPU-minutes."]}}